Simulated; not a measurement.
{"formula": "Sr2NiReO6", "space_group": "I4/m", "property": "band gap", "method": {"name": "HSE06, without phonons or spin–orbit coupling", "program": "dft", "known_error": "In our tests on 44 magnetic insulators of 3d metals, HSE06 missed the measured gap, mostly an edge of absorption, by 0.7 eV on average, and was usually too wide."}, "notes": ["HSE06 with spin–orbit coupling isn't set up here for magnets.", "Spin–orbit coupling, which is left out, may change this gap.", "An atomic sphere holds only a third to three quarters of a 4d or 5d ion's spin.", "Coordinates of k are in the reciprocal axes of the conventional cell.", "The remaining notes are on the crystal's structure and ground state.", "The magnetic orders were compared without spin–orbit coupling, which is strong on Re, and can change which is lowest.", "r²SCAN+U can choose the wrong magnetic order, or give one to a crystal that really has none."], "caution": "Some of these results are doubtful; see the notes after them.", "structure": {"cell": {"a": 5.514, "c": 8.014}, "sites": [["Sr", "4d", 0, 0.5, 0.25], ["Ni", "2a", 0, 0, 0], ["Re", "2b", 0, 0, 0.5], ["O", "4e", 0, 0, 0.2578], ["O", "8h", 0.2225, 0.2957, 0]], "relaxed_in": "r²SCAN+U (U = 2.4 eV on Ni)", "starting_structure": "a measured one from the Crystallography Open Database"}, "values": {"band_gap_eV": 0.84, "gap_type": "direct", "valence_top_at": "zone-boundary point k = (0, 0, 1)", "conduction_bottom_at": "zone-boundary point k = (0, 0, 1)", "least_direct_gap_eV": 0.84, "band_gap_with_spin_orbit_eV": null, "sizes_of_the_largest_moments_within_atomic_spheres_μB": {"Ni": 1.74, "Re": 0.46}}, "ground_state": {"method": "r²SCAN+U", "program": "dft", "energy_above_hull_meV_per_atom": 8, "band_gap_eV": 0.0, "band_gap_with_spin_orbit_eV": 0.0, "magnetic_order": "ferromagnetic", "kind_of_order_is_decided_in_this_method": false}, "notes_on_the_results": {"notes": ["Both edges belong to the majority spin.", "HSE06's state is the lower of two that were found with the d or f orbitals filled differently, by 22 meV per atom.", "HSE06 can hold up moments and open a false gap in a compound of a 4d or 5d metal that is really a metal, as many ruthenates and molybdates are.", "The structure was relaxed as a metal's, since r²SCAN+U leaves it no gap.", "The remaining notes are on the crystal's structure and ground state.", "The lowest calculated mixture of competing phases rests on the fitted energy of Ni, with which that metal's compounds are usually off by 0.1 eV for each of its atoms, and seldom by over 0.3. Alloys and other metal-rich compounds of Ni are left out in r²SCAN+U, and one of them might lower the mixture.", "The magnetic order is undecided, since the lowest states are too close to rank with confidence.", "The Re ions lie on a symmetry axis and, by a rough count from the net moment, may have their d level partly filled. Uniform strains that split it led to no clearly lower state, but no run started from a Jahn–Teller distortion that alternates from ion to ion. So r²SCAN+U could have missed a gap that needs such a distortion, or an order of the orbitals or charges.", "The crystal comes out as a metal with its U, which suits insulators: a U favours moments, and an order of charges or orbitals that would open a gap can be missed."]}, "run_times": {"this_property": ["HSE06 single point with band energies, 3 runs (10 atoms, 5×5×5 k-mesh, spin-polarised): from 1.8 min (bands at 9 k-points) to 2.9 min (bands at 7 k-points) on 16 vCPUs (AMD EPYC), summing to 6.8 min.", "PBEsol+U single point, 6 runs (10 atoms, 3×3×3 k-mesh, spin-polarised): 3 to 15 s each on 4 vCPUs (AMD EPYC), summing to 40 s.", "PBEsol+U search for the lowest filling of the orbitals (10 atoms, 3×3×3 k-mesh, spin-polarised, light settings): 56 s on 4 vCPUs (AMD EPYC).", "Together these used 1.9 vCPU-hours."]}}